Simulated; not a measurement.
{"formula": "YPd2Zn10", "space_group": "Fmmm", "property": "relaxed structure and formation energy", "method": {"name": "r²SCAN", "program": "dft", "known_error": "On alloys and other crystals with few anions or none in our tests, it missed measured formation enthalpies by 0.05 eV per atom and volumes by 1.5% on average. Its competing phases and elements may have used any of our builds. Put on one zero, their energies agreed within 0.13 meV per atom in nine of ten, but about one magnetic run in fifty ended in another state."}, "notes": ["A learned potential took the relaxation's first steps, and DFT finished it. No distortion of lower symmetry was looked for, except any that an order of spins or orbitals brings, so the crystal may be unstable against one.", "The hull is built from a list of measured and predicted phases of these elements, in the same method. Most of those were relaxed by a learned potential and then loosely by DFT, which in a few left the potential's cell as it was.", "In our tests the cohesive energies of 22 transition metals missed by 0.4 eV per atom on average, and a compound carries its elements' errors in proportion.", "The states at the Fermi level are averaged over about 0.1 eV.", "A label such as Zn1 counts that element's sites, in the structure's order.", "The formation energy is relative to hcp Y (ferromagnetic in r²SCAN, unlike the real metal; the moments lower that metal by about 40 meV per Y atom), fcc Pd (ferromagnetic in r²SCAN, unlike the real metal; the moments lower that metal by about 10 meV per Pd atom) and hcp Zn.", "Our list of phases has no other structure of this formula, so none was compared."], "structure": {"cell": {"a": 5.308, "b": 12.292, "c": 12.38}, "sites": [["Y", "4a", 0, 0, 0], ["Pd", "8d", 0.25, 0, 0.25], ["Zn", "8e", 0.25, 0.25, 0], ["Zn", "16m", 0, 0.1088, 0.3923], ["Zn", "16m", 0, 0.1734, 0.1781]], "relaxed_in": "r²SCAN", "before_relaxation": {"source": "a calculated one from the Alexandria database", "space_group": "Fmmm", "cell": {"a": 5.447, "b": 12.333, "c": 12.528}, "sites": [["Y", "4a", 0, 0, 0], ["Pd", "8d", 0.25, 0, 0.25], ["Zn", "8e", 0.25, 0.25, 0], ["Zn", "16m", 0, 0.1083, 0.3925], ["Zn", "16m", 0, 0.173, 0.1772]]}}, "values": {"formation_energy_eV_per_atom": -0.32, "energy_above_hull_meV_per_atom": 68, "cohesive_energy_eV_per_atom": 2.4, "band_gap_eV": 0.0, "states_at_fermi_level_per_eV_per_atom": 0.42, "unenhanced_sommerfeld_coefficient_mJ_per_K2_per_mol_of_atoms": 0.99, "density_g_per_cm3": 7.86, "volume_Å3_per_atom": 15.53, "magnetic_order": "none", "dimensions_of_bonding": 3, "is_polar": false, "nearest_neighbours_Å": {"Zn–Zn": 2.56, "Pd–Zn": 2.58, "Y–Zn": 3.07}, "neighbours": {"Y": "16 Zn (4 at 3.07, 8 at 3.26 and 4 at 3.35 Å) and 4 Pd at 3.37 Å", "Pd": "8 Zn (4 at 2.58 and 4 at 2.66 Å), 2 Pd at 2.65 Å and 2 Y at 3.37 Å [icosahedron]", "Zn1": "10 Zn (4 at 2.56, 2 at 2.65 and 4 at 2.74 Å) and 2 Y at 3.35 Å [icosahedron]", "Zn2": "8 Zn at 2.56 to 2.90 Å, 2 Pd at 2.58 Å and 2 Y at 3.26 Å [distorted icosahedron]", "Zn3": "11 Zn at 2.59 to 3.25 Å, 2 Pd at 2.66 Å and 1 Y at 3.07 Å"}, "lowest_mixture_of_other_formulas": [{"formula": "Y2PdZn16", "space_group": "R3m", "share_of_atoms": 0.538, "formation_energy_eV_per_atom": -0.332, "structure_is_from": "Alexandria"}, {"formula": "PdZn3", "space_group": "I4/mmm", "share_of_atoms": 0.34, "formation_energy_eV_per_atom": -0.376, "structure_is_from": "the Materials Project"}, {"formula": "YPd2Zn3", "space_group": "P6/mmm", "share_of_atoms": 0.121, "formation_energy_eV_per_atom": -0.668, "structure_is_by_analogy": true}], "energy_above_that_mixture_meV_per_atom": 68}, "notes_on_the_results": {"notes": ["No lower state came from starting with parallel spins."]}, "run_times": {"relaxation_and_ground_state": ["The learned potential PET-MAD, first guess at the structure, which DFT may not use (13 atoms): 12 s on 4 vCPUs (AMD EPYC).", "r²SCAN single point, 4 runs (13 atoms): from 11 s (160 k-points, light settings) to 24 s (160 k-points, spin-polarised, light settings) on 4 vCPUs (AMD EPYC), summing to 68 s.", "r²SCAN single point (13 atoms, 500 k-points): 9 s on 16 vCPUs (AMD EPYC).", "r²SCAN relaxation (13 atoms, 180 k-points, 5 steps): 10 s on 16 vCPUs (AMD EPYC).", "r²SCAN single point with band energies (13 atoms, 256 k-points, bands at 223 k-points): 18 s on 16 vCPUs (AMD EPYC).", "Together these used 15 vCPU-minutes."]}}